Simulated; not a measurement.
{"formula": "Na2MgMn2O6", "space_group": "R-3", "property": "relaxed structure and formation energy", "method": {"name": "r²SCAN+U (U = 1.7 eV on Mn)", "program": "dft", "known_error": "On oxides and halides with a U in our tests, it missed measured formation enthalpies by 0.03 eV per atom and volumes by 1% on average. Its competing phases and elements may have used any of our builds. Put on one zero, their energies agreed within 0.13 meV per atom in nine of ten, but about one magnetic run in fifty ended in another state."}, "notes": ["A learned potential took the relaxation's first steps, and DFT finished it. No distortion of lower symmetry was looked for, except any that an order of spins or orbitals brings, so the crystal may be unstable against one.", "The hull is built from a list of measured and predicted phases of these elements, in the same method. Most of those were relaxed by a learned potential and then loosely by DFT, which in a few left the potential's cell as it was.", "The energies of the metals with a U, and of O₂, F₂ and Cl₂, each have a shift that is fitted to measured formation enthalpies.", "The formation energy is relative to bcc Na, hcp Mg, Mn's fitted energy and O₂'s fitted energy.", "In our tests on oxides, the gap in r²SCAN with a U missed measured ones by 0.5 eV on average, and was about as often too wide as too narrow.", "r²SCAN+U can choose the wrong magnetic order, or give one to a crystal that really has none."], "caution": "Some of these results are doubtful; see the notes after them.", "structure": {"cell": {"a": 5, "c": 16.612}, "sites": [["Na", "6c", 0, 0, 0.1657], ["Mg", "3a", 0, 0, 0], ["Mn", "6c", 0, 0, 0.3374], ["O", "18f", 0.0076, 0.3563, 0.9382]], "relaxed_in": "r²SCAN+U (U = 1.7 eV on Mn)", "before_relaxation": {"source": "a calculated one, made by putting other elements into a structure from the Materials Project or the Crystallography Open Database and relaxing it with the learned potential PET-OMat", "space_group": "R-3", "cell": {"a": 5.077, "c": 16.882}, "sites": [["Na", "6c", 0, 0, 0.1661], ["Mg", "3a", 0, 0, 0], ["Mn", "6c", 0, 0, 0.3375], ["O", "18f", 0.0079, 0.356, 0.9384]]}}, "values": {"formation_energy_eV_per_atom": -2.151, "energy_above_hull_meV_per_atom": 35, "band_gap_eV": 2.68, "gap_is_direct": false, "least_direct_gap_eV": 2.8, "density_g_per_cm3": 3.82, "volume_Å3_per_atom": 10.9, "magnetic_order": "ferromagnetic", "kind_of_order_is_decided_in_this_method": false, "net_moment_μB_per_formula_unit": 6.0, "dimensions_of_bonding": 3, "is_polar": false, "nearest_neighbours_Å": {"Mn–O": 1.91, "Mg–O": 2.04, "Na–O": 2.37}, "neighbours": {"Na": "6 O (3 at 2.37 and 3 at 2.47 Å)", "Mg": "6 O at 2.04 Å [MgO₆ octahedron, angles 83 to 97°]", "Mn": "6 O (3 at 1.91 and 3 at 1.93 Å) [MnO₆ octahedron, angles 82 to 97°]", "O": "2 Mn at 1.91 and 1.93 Å, 1 Mg at 2.04 Å and 2 Na at 2.37 and 2.47 Å"}, "shortest_distances_of_other_pairs_Å": {"Na–Mg": 2.75, "Na–Mn": 2.85, "Na–Na": 2.89, "Mg–Mn": 2.89, "Mn–Mn": 2.89}, "lowest_mixture_of_other_formulas": [{"formula": "Na2Mn3O7", "space_group": "P-1", "share_of_atoms": 0.455, "formation_energy_eV_per_atom": -1.953, "structure_is_from": "the Materials Project"}, {"formula": "Na2MnO3", "space_group": "C2/m", "share_of_atoms": 0.318, "formation_energy_eV_per_atom": -1.938, "structure_is_from": "the Materials Project"}, {"formula": "Mg6MnO8", "space_group": "Fm-3m", "share_of_atoms": 0.227, "formation_energy_eV_per_atom": -2.85, "structure_is_from": "the Materials Project"}], "energy_above_that_mixture_meV_per_atom": 1}, "notes_on_the_results": {"notes": ["Through its 6 O, Na shares faces with 1 Mg and 1 Mn, edges with 3 Na, and corners with 3 Mg and 9 Mn. Through its 6 O, Mg shares faces with 2 Na, edges with 6 Mn, and corners with 6 Na. Through its 6 O, Mn shares a face with 1 Na, edges with 3 Mg and 3 Mn, and corners with 9 Na.", "The crystal lies 35 meV per atom above another structure of this formula, one built by analogy with a form of Na₂MgPt₂O₆, in space group C2/m. That structure has a formation energy of −2.186 eV per atom and 10.8 Å³ per atom, and is listed with 11 atoms in its primitive cell. On its own mesh of k-points, that structure's gap is 2.5 eV in r²SCAN+U (a full calculation may find another magnetic order, and a gap that differs by about 1 eV).", "The magnetic order is undecided, since the lowest states are too close to rank with confidence.", "The gap depends on the order: in r²SCAN+U and on the same k-points, another state, with opposed spins and no net moment, has a gap that is 0.06 eV wider.", "Occupations of the d shells' natural orbitals, out of 1 for each spin, with U = 1.7 eV on Mn: Mn, majority 0.99 × 3, 0.50 × 2 and minority 0.32 × 2, 0.12 × 2, 0.11.", "The band gap is indirect, from the zone-boundary point k = (0.5, 0, 0.5) to a point near k = (0.7, −0.34, 0.03). Both edges of the gap belong to the majority spin. The least direct gap within one spin lies at a point near k = (0.33, 0.25, 1.05). Here k is in the reciprocal axes of the conventional cell."]}, "run_times": {"relaxation_and_ground_state": ["r²SCAN+U single point, 13 runs: from 8 s (11 atoms, 81 k-points, spin-polarised) to 94 s (22 atoms, 200 k-points, spin-polarised) on 4 vCPUs, summing to 4.4 min.", "r²SCAN+U single point, 5 runs (spin-polarised, light settings): from 5 s (22 atoms, 54 k-points) to 50 s (44 atoms, 64 k-points) on 16 vCPUs, summing to 82 s.", "r²SCAN+U relaxation (11 atoms, 81 k-points, spin-polarised, 6 steps): 9 s on 4 vCPUs (AMD EPYC 9R45).", "r²SCAN+U single point with band energies, 3 runs (11 atoms, 400 k-points, spin-polarised): from 18 s (bands at 91 k-points) to 34 s (bands at 52 k-points) on 4 vCPUs, summing to 78 s.", "Together these used 45 vCPU-minutes."]}}